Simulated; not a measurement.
{"formula": "Mo2Se3S", "space_group": "P3m1", "property": "point defect", "of": {"defect": "V on Mo's site", "site": ["Mo", "1a", 0, 0, 0]}, "method": {"name": "HSE06 supercell at one k-point, with the atoms held where r²SCAN+rVV10 left them after a search in PBEsol, and corrected for its size", "program": "VASP 6.6.1, with our DFT code for the band gap and the permittivities, and pydefect 0.10.1 for the correction", "known_error": "Twelve levels of V to Ni in five semiconductors, none an oxide or halide, lay 0.2 eV too near the valence band on average and up to 0.75."}, "notes": ["Charges from +1 to −1 were calculated, in a supercell of 54 atoms whose images lie 9.8 Å apart. There, at one mean-value k-point, away from Γ, VASP relaxed 13 defect structures with PBEsol, and then, with r²SCAN+rVV10, the best at each charge that the defect held. A relaxation stops, often at its first step in the second functional, once it is predicted to gain under 4 meV more in the first or 8 meV in the second, and that gain is counted. One that runs out of steps may have up to 50 meV left. The size correction (after Kumagai and Oba) uses a static permittivity of 6.6 to 16.1 by axis. Of two sites it is on the one that is lowest at a charge of +1, by 0.24 eV in PBEsol. Its other charges were started only there, and on another site its levels may differ.", "Where V has a partly filled d or f shell, its levels are less sure, since its structures and spins are r²SCAN's, and a hybrid too can misplace such a shell.", "Only the nearest neighbours are listed, so longer bonds may be left out."], "caution": "Some of these results are doubtful; see the notes after them.", "structure": {"cell": {"a": 3.271, "c": 12.923}, "sites": [["Mo", "1a", 0, 0, 0], ["Mo", "1b", "1/3", "2/3", 0.4902], ["Se", "1a", 0, 0, 0.361], ["Se", "1a", 0, 0, 0.6193], ["Se", "1b", "1/3", "2/3", 0.8699], ["S", "1b", "1/3", "2/3", 0.117]], "relaxed_in": "r²SCAN+rVV10", "starting_structure": "a calculated one from the Open Quantum Materials Database"}, "values": {"host_band_gap_eV": 1.22, "stable_charges": [0, -1], "further_charges_may_be_stable": true, "transition_levels": [{"charges": "0/-1", "above_valence_band_eV": null, "below_conduction_band_eV": null}]}, "ground_state": {"method": "r²SCAN+rVV10", "program": "our DFT code", "energy_above_hull_meV_per_atom": 7, "magnetic_order": "none"}, "notes_on_the_results": {"notes": ["VASP then ran HSE06 on three of the defect's structures and on the perfect cell, with the atoms held. Those are the states that were stable in r²SCAN or might become so, and the hybrid hasn't tested any other charge. The valence-band top is the perfect cell's highest level, moved by r²SCAN's step from its k-point to the true top, and the gap of 1.2 eV is HSE06's by our DFT code.", "A carrier is widely spread in the hybrid. In so small a cell its exchange with itself and the size correction then make its level too deep, so that isn't settled. In our tests such acceptors came out 0.15 to 0.35 eV deeper than measured.", "A charge of +1 isn't counted, since its last carriers are probably the band's own, which only so small a cell holds near the defect.", "As the Fermi level rises through the gap, the defect's charge seems to go from +1 to 0, then −1. (+1/0) isn't settled, and came out 0.00 eV above the valence-band top and 1.21 eV below the conduction-band bottom. (0/−1) isn't settled, and came out 0.31 eV above the valence-band top and 0.91 eV below the conduction-band bottom.", "Counting from the valence-band top, the study from r²SCAN+rVV10's energies, in the same gap, has (0/−1) shallow, about 0.085 eV from the valence-band top by a hydrogen-like model.", "At a charge of +1, it has 3 S at 2.35 Å and 3 Se at 2.49 Å, where Mo had 3 S at 2.42 Å and 3 Se at 2.53 Å. At a charge of 0, with one unpaired electron and 44% of the atoms' spin on one V, it has 3 S at 2.36 Å and 3 Se at 2.49 Å, where Mo had 3 S at 2.42 Å and 3 Se at 2.53 Å. At a charge of −1, it has 3 S at 2.37 Å and 3 Se at 2.48 Å, where Mo had 3 S at 2.42 Å and 3 Se at 2.53 Å.", "At a charge of +1 and 0 a carrier has a wide orbital, which in so small a cell gains up to 0.12 eV too much by exchange with itself, so it may be bound that much less.", "The remaining notes are on the crystal's structure and ground state.", "At its size, the gap in r²SCAN+rVV10 is typically 20 to 40% too narrow, by our tests, and can be under half the real one."]}, "run_times": {"this_property": ["Our DFT code, r²SCAN single point, 2 runs (6 atoms): 4 s (98 k-points) and 7 s (432 k-points) on 4 vCPUs (AMD EPYC).", "Our DFT code, r²SCAN single point with band energies, 3 runs (6 atoms, 225 k-points): from 5 s (bands at 12 k-points) to 13 s (bands at 123 k-points) on 4 vCPUs (AMD EPYC), summing to 27 s.", "Our DFT code, HSE06 single point with band energies (6 atoms, 144 k-points, bands at 2 k-points): 42 s on 16 vCPUs (AMD EPYC).", "Our DFT code, HSE06 single point (6 atoms, 144 k-points): 31 s on 16 vCPUs (AMD EPYC).", "Our DFT code, r²SCAN DFPT Γ-point phonons, permittivity and Born charges with their ground state (6 atoms, 225 k-points, 225-point k-mesh for the density and further k-points of its own for the field's response): 28 s on 16 vCPUs (AMD EPYC).", "pydefect, finite-size charge corrections, 14 runs: 2 to 3 s each on 4 vCPUs (AMD EPYC), summing to 31 s.", "Its runs, timed or not, include those on the perfect crystal, and the semilocal search for the defect's structures."]}}